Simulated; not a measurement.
{"formula": "Ba2MgGe2O7", "space_group": "P-42_1m", "property": "Raman spectrum", "method": {"name": "harmonic modes at Γ, from force constants, Born charges and Raman tensors by perturbation theory in r²SCAN, with Placzek's formula for a powder's areas at 532 nm and 300 K, off resonance", "program": "The DFT code, with our own scripts for the modes, their symmetries and their areas", "known_error": "In our tests on 40 insulators, half of 110 measured Raman lines were met within 1.4%, and nine in ten within 7%; the line of largest area was the one that is measured strongest in 8 of 10 crystals (whose spectra we took from memory), and no efficiency was set against a measured one."}, "notes": ["Strongest means of largest area. Widths aren't calculated, and a narrow line may stand taller.", "Only a few kinds of bond are examined in naming a mode's motion, so it may also stretch others.", "The remaining notes are on the crystal's structure and ground state.", "The gap in r²SCAN is typically 20 to 30% too narrow, by our tests."], "caution": "Some of these results are doubtful; see the notes after them.", "structure": {"cell": {"a": 8.388, "c": 5.562}, "sites": [["Ba", "4e", 0.1651, 0.6651, 0.4911], ["Mg", "2a", 0, 0, 0], ["Ge", "4e", 0.3589, 0.8589, 0.0421], ["O", "2c", 0, 0.5, 0.8394], ["O", "4e", 0.3612, 0.8612, 0.7315], ["O", "8f", 0.0792, 0.1829, 0.8142]], "relaxed_in": "r²SCAN", "starting_structure": "a calculated one from the Materials Project"}, "values": {"lines_allowed_by_symmetry": 45, "strongest_line_cm-1": 765, "strongest_line_percent_of_area": 32, "strongest_line_efficiency_1e-9_per_cm_per_sr": 69, "total_efficiency_1e-9_per_cm_per_sr": 220, "lines": [{"frequency_cm-1": 58, "symmetry": "B1", "area_percent_of_strongest": 10, "kinetic_energy_and_motion": "Ba 96%"}, {"frequency_cm-1": 68, "symmetry": "E", "area_percent_of_strongest": "<1", "kinetic_energy_and_motion": "Ba 66%, O 22%"}, {"frequency_cm-1": 90, "symmetry": "A1", "area_percent_of_strongest": 2, "kinetic_energy_and_motion": "Ba 97%"}, {"frequency_cm-1": 96, "symmetry": "E", "area_percent_of_strongest": 2, "kinetic_energy_and_motion": "Ba 69%, Ge 18%"}, {"frequency_cm-1": 106, "symmetry": "A1", "area_percent_of_strongest": 3, "kinetic_energy_and_motion": "Ba 83%"}, {"frequency_cm-1": 108, "symmetry": "E", "area_percent_of_strongest": 2, "kinetic_energy_and_motion": "Ba 49%, O 28%, Ge 17%"}, {"frequency_cm-1": 121, "symmetry": "E", "area_percent_of_strongest": 2, "kinetic_energy_and_motion": "Ge 55%, Ba 22%, O 19%; shifts Ge₂O₇ groups"}, {"frequency_cm-1": 127, "symmetry": "B1", "area_percent_of_strongest": 8, "kinetic_energy_and_motion": "O 56%, Ge 42%; turns Ge₂O₇ groups"}, {"frequency_cm-1": 136, "symmetry": "B2", "area_percent_of_strongest": "<1", "kinetic_energy_and_motion": "Ba 78%"}, {"frequency_cm-1": 150, "symmetry": "A1", "area_percent_of_strongest": "<1", "kinetic_energy_and_motion": "Ge 61%, O 35%; shifts Ge₂O₇ groups"}, {"frequency_cm-1": 159, "symmetry": "E", "area_percent_of_strongest": "<1", "kinetic_energy_and_motion": "Ba 41%, O 39%, Ge 19%"}, {"frequency_cm-1": 162, "symmetry": "B2", "area_percent_of_strongest": "<1", "kinetic_energy_and_motion": "Ba 67%, O 20%"}, {"frequency_cm-1": 162, "symmetry": "E", "area_percent_of_strongest": 3, "kinetic_energy_and_motion": "O 68%, Ge 30%"}, {"frequency_cm-1": 179, "symmetry": "B1", "area_percent_of_strongest": 5, "kinetic_energy_and_motion": "Mg 51%, O 41%"}, {"frequency_cm-1": 203, "symmetry": "E", "area_percent_of_strongest": 9, "kinetic_energy_and_motion": "O 80%; turns Ge₂O₇ groups"}, {"frequency_cm-1": 203, "symmetry": "A1", "area_percent_of_strongest": 3, "kinetic_energy_and_motion": "O 52%, Ge 33%; bends Ge₂O₇ groups"}, {"frequency_cm-1": 220, "symmetry": "B2", "area_percent_of_strongest": 2, "kinetic_energy_and_motion": "O 47%, Ge 27%, Mg 24%; bends Ge₂O₇ groups"}, {"frequency_cm-1": 230, "symmetry": "B2", "area_percent_of_strongest": "<1", "kinetic_energy_and_motion": "Ge 50%, O 27%, Mg 21%; bends Ge₂O₇ groups"}, {"frequency_cm-1": 241, "symmetry": "B1", "area_percent_of_strongest": 2, "kinetic_energy_and_motion": "O 95%; bends Ge₂O₇ groups"}, {"frequency_cm-1": 246, "symmetry": "A1", "area_percent_of_strongest": "<1", "kinetic_energy_and_motion": "O 98%; bends Ge₂O₇ groups"}, {"frequency_cm-1": 253, "symmetry": "E", "area_percent_of_strongest": 78, "kinetic_energy_and_motion": "O 85%; bends Ge₂O₇ groups"}, {"frequency_cm-1": 289, "symmetry": "E", "area_percent_of_strongest": 1, "kinetic_energy_and_motion": "O 62%, Mg 30%; bends Ge₂O₇ groups"}, {"frequency_cm-1": 291, "symmetry": "B2", "area_percent_of_strongest": "<1", "kinetic_energy_and_motion": "O 82%; bends Ge₂O₇ groups"}, {"frequency_cm-1": 311, "symmetry": "B1", "area_percent_of_strongest": 8, "kinetic_energy_and_motion": "O 71%, Ge 28%; bends Ge₂O₇ groups"}, {"frequency_cm-1": 314, "symmetry": "E", "area_percent_of_strongest": 3, "kinetic_energy_and_motion": "O 79%, Ge 17%; bends Ge₂O₇ groups"}, {"frequency_cm-1": 340, "symmetry": "E", "area_percent_of_strongest": "<1", "kinetic_energy_and_motion": "O 53%, Mg 41%; bends Ge₂O₇ groups"}, {"frequency_cm-1": 361, "symmetry": "A1", "area_percent_of_strongest": 3, "kinetic_energy_and_motion": "O 65%, Ge 34%; bends Ge₂O₇ groups"}, {"frequency_cm-1": 408, "symmetry": "E", "area_percent_of_strongest": 1, "kinetic_energy_and_motion": "O 92%; bends Ge₂O₇ groups"}, {"frequency_cm-1": 417, "symmetry": "B2", "area_percent_of_strongest": 2, "kinetic_energy_and_motion": "O 88%; bends Ge₂O₇ groups"}, {"frequency_cm-1": 436, "symmetry": "A1", "area_percent_of_strongest": 1, "kinetic_energy_and_motion": "O 83%, Ge 17%"}, {"frequency_cm-1": 457, "symmetry": "B1", "area_percent_of_strongest": "<1", "kinetic_energy_and_motion": "O 52%, Mg 46%; stretches Mg–O"}, {"frequency_cm-1": 476, "symmetry": "E", "area_percent_of_strongest": "<1", "kinetic_energy_and_motion": "Mg 49%, O 41%; stretches Mg–O"}, {"frequency_cm-1": 477, "symmetry": "B2", "area_percent_of_strongest": "<1", "kinetic_energy_and_motion": "O 66%, Ge 30%; stretches Ge–O symmetrically"}, {"frequency_cm-1": 495, "symmetry": "A1", "area_percent_of_strongest": 36, "kinetic_energy_and_motion": "O 79%, Ge 21%"}, {"frequency_cm-1": 502, "symmetry": "E", "area_percent_of_strongest": "<1", "kinetic_energy_and_motion": "O 54%, Mg 36%; stretches Mg–O"}, {"frequency_cm-1": 502, "symmetry": "B2", "area_percent_of_strongest": "<1", "kinetic_energy_and_motion": "O 64%, Mg 24%; bends Ge₂O₇ groups"}, {"frequency_cm-1": 708, "symmetry": "E", "area_percent_of_strongest": 2, "kinetic_energy_and_motion": "O 91%; stretches Ge–O"}, {"frequency_cm-1": 718, "symmetry": "E", "area_percent_of_strongest": 4, "kinetic_energy_and_motion": "O 82%, Ge 17%; stretches Ge–O antisymmetrically"}, {"frequency_cm-1": 724, "symmetry": "B1", "area_percent_of_strongest": 2, "kinetic_energy_and_motion": "O 84%, Ge 16%; stretches Ge–O antisymmetrically"}, {"frequency_cm-1": 756, "symmetry": "E", "area_percent_of_strongest": "<1", "kinetic_energy_and_motion": "O 81%, Ge 19%; stretches Ge–O antisymmetrically"}, {"frequency_cm-1": 759, "symmetry": "B2", "area_percent_of_strongest": "<1", "kinetic_energy_and_motion": "O 82%, Ge 17%; stretches Ge–O"}, {"frequency_cm-1": 765, "symmetry": "A1", "area_percent_of_strongest": 100, "kinetic_energy_and_motion": "O 93%; stretches Ge–O"}, {"frequency_cm-1": 770, "symmetry": "B2", "area_percent_of_strongest": "<1", "kinetic_energy_and_motion": "O 92%; stretches Ge–O"}, {"frequency_cm-1": 774, "symmetry": "A1", "area_percent_of_strongest": 11, "kinetic_energy_and_motion": "O 85%, Ge 15%; stretches Ge–O antisymmetrically"}, {"frequency_cm-1": 845, "symmetry": "E", "area_percent_of_strongest": "<1", "kinetic_energy_and_motion": "O 95%; stretches Ge–O antisymmetrically"}], "optical_modes_by_where_symmetry_allows_them": {"Raman": "10A1 + 7B1", "Raman and infrared": "10B2 + 18E", "neither Raman nor infrared": "6A2"}, "mean_electronic_permittivity": 2.99}, "ground_state": {"method": "r²SCAN", "program": "dft", "energy_above_hull_meV_per_atom": 0, "magnetic_order": "none"}, "notes_on_the_results": {"notes": ["The line at 253 cm⁻¹ is 78% as strong as the strongest, so the calculation's error could make them change places.", "In the vibration at 765 cm⁻¹, with the largest move of an atom taken as 0.1 Å, the first-order changes of length include −0.01 to +0.11 Å for Ge–O (1.73 to 1.80 Å long, and changing most at 1.73), −0.03 Å for Mg–O (1.97 Å long) and −0.05 to 0.00 Å for Ba–O (2.68 to 3.01 Å long, and changing most at 2.68).", "For the three strongest lines, the sites with at least 15% of the kinetic energy are: O2 (66%) and O3 (27%) in the A1 line at 765 cm⁻¹; O2 (57%) and O3 (27%) in the E line at 253 cm⁻¹; O1 (40%), O3 (37%) and Ge (21%) in the A1 line at 495 cm⁻¹. An element's sites are numbered in the structure's order.", "Polar modes are given at their transverse frequencies, with only the Raman area that is scattered within about 15 cm⁻¹ of those. Their longitudinal and oblique waves scatter at other frequencies, up to 853 cm⁻¹, and are left out of the lines, the total and the shares.", "A separate calculation of its harmonic spectrum, by frozen waves, found no imaginary mode at its own wavevectors."]}, "run_times": {"this_property": ["r²SCAN DFPT Γ-point phonons, permittivity and Born charges with their ground state (24 atoms, 24 k-points, further k-points of its own for the field's response): 76 s on 16 vCPUs (AMD EPYC).", "r²SCAN DFPT Raman tensors and χ⁽²⁾ with their ground state (24 atoms, 12 k-points, 36-point k-mesh for the density and further k-points of its own for the field's response): 86 s on 16 vCPUs (AMD EPYC).", "Together these used 43 vCPU-minutes."]}}